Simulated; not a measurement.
{"formula": "Mn2SiO4", "space_group": "Pnma", "property": "the elastic constants, and the bulk, shear and Young's moduli", "method": {"name": "small strains, starting from the crystal as relaxed in vdW-DF2", "program": "VASP 6.6.1", "run_in": "vdW-DF2", "as_run": ["VASP strained the relaxed crystal, in vdW-DF2."], "in_general": "The cell is strained slightly along each independent direction, its atoms are relaxed, and the elastic constants are read from the stresses, in the ground state's own method and magnetic order. The moduli are Hill's means for a dense polycrystal at 0 K. They say how a perfect crystal gives at first, and nothing of when it yields or breaks. Our DFT code, VASP or ABINIT gives the forces and stresses, and our own scripts fit the constants to them. Outside our DFT code they also relax the atoms, and they correct VASP's stress for its cutoff."}, "notes": ["VASP strained the relaxed crystal, in vdW-DF2."], "caution": "Some of these results are doubtful; see the notes after them.", "values": {"bulk_modulus_in_GPa": 109, "shear_modulus_in_GPa": 31, "Young's_modulus_in_GPa": 85}, "structure": {"cell": {"a": 10.787, "b": 6.373, "c": 5.002}, "sites": [["Mn", "4a", 0, 0, 0], ["Mn", "4c", 0.2149, 0.25, 0.4849], ["Si", "4c", 0.402, 0.25, 0.929], ["O", "4c", 0.0451, 0.25, 0.7108], ["O", "4c", 0.406, 0.25, 0.2572], ["O", "8d", 0.1642, 0.5411, 0.2891]], "relaxed_in": "vdW-DF2", "starting_structure": "a measured one from the Crystallography Open Database"}, "notes_on_the_results": {"notes": ["Elastic constants in GPa (atoms relaxed under strains of about 1%, x along a and y in the plane of a and b): C₁₁ = 139, C₁₂ = 79.7, C₁₃ = 66.7, C₂₂ = 189, C₂₃ = 80.0, C₃₃ = 217, C₄₄ = 34.5, C₅₅ = 37.2, C₆₆ = 9.4.", "A polycrystal, by Hill's mean: bulk modulus 109 GPa, shear modulus 31.1 GPa, Young's modulus 85.1 GPa, Poisson's ratio 0.37. The crystal is so anisotropic that the mean is only a rough guide, since Reuss's and Voigt's bounds put the shear modulus between 24.7 and 37.5 GPa."]}, "run_times": {"this_calculation": ["The learned potential PET-OMat, finite-difference Hessian to precondition DFT's relaxation, 7 runs (28 atoms): 10 to 13 s each on 4 vCPUs (Intel Xeon), summing to 82 s.", "VASP, vdW-DF2 relaxation in a fixed cell for the elastic constants, 7 runs (28 atoms, 60 k-points, spin-polarised): from 16 min (3 steps) to 29 min (5 steps) on 32 vCPUs, summing to 2.6 h.", "Together these used 83 vCPU-hours."]}}